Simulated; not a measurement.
{"formula": "CdGa2SiO6", "space_group": "C2/c", "property": "relaxed structure and formation energy", "method": {"name": "r²SCAN", "program": "dft", "known_error": "On oxides and halides in our tests, it missed measured formation enthalpies by 0.07 eV per atom and volumes by 1% on average. Its competing phases and elements may have used any of our builds. Put on one zero, their energies agreed within 0.13 meV per atom in nine of ten, but about one magnetic run in fifty ended in another state."}, "notes": ["A learned potential took the relaxation's first steps, and DFT finished it. No distortion of lower symmetry was looked for, except any that an order of spins or orbitals brings, so the crystal may be unstable against one.", "The hull is built from a list of measured and predicted phases of these elements, in the same method. Most of those were relaxed by a learned potential and then loosely by DFT, which in a few left the potential's cell as it was.", "A label such as O1 counts that element's sites, in the structure's order.", "Our list of phases has no other structure of this formula, so none was compared.", "The gap in r²SCAN is typically 20 to 30% too narrow, by our tests."], "structure": {"cell": {"a": 8.94, "b": 10.718, "c": 5.666, "beta": 115.23}, "sites": [["Cd", "4e", 0, 0.1066, 0.25], ["Ga", "8f", 0.1331, 0.4183, 0.1613], ["Si", "4e", 0, 0.8149, 0.25], ["O", "8f", 0.0945, 0.2559, 0.027], ["O", "8f", 0.1238, 0.4363, 0.4805], ["O", "8f", 0.1248, 0.0889, 0.692]], "relaxed_in": "r²SCAN", "before_relaxation": {"source": "a calculated one from the Alexandria database", "space_group": "C2/c", "cell": {"a": 9.081, "b": 10.893, "c": 5.726, "beta": 115.05}, "sites": [["Cd", "4e", 0, 0.1057, 0.25], ["Ga", "8f", 0.133, 0.4184, 0.16], ["Si", "4e", 0, 0.8141, 0.25], ["O", "8f", 0.0933, 0.2565, 0.0263], ["O", "8f", 0.1238, 0.4371, 0.4793], ["O", "8f", 0.1246, 0.0901, 0.6923]]}}, "values": {"formation_energy_eV_per_atom": -2.154, "energy_above_hull_meV_per_atom": 77, "cohesive_energy_eV_per_atom": 5.0, "band_gap_eV": 2.88, "gap_is_direct": false, "least_direct_gap_eV": 2.93, "density_g_per_cm3": 5.08, "volume_Å3_per_atom": 12.28, "magnetic_order": "none", "dimensions_of_bonding": 3, "is_polar": false, "nearest_neighbours_Å": {"Si–O": 1.62, "Ga–O": 1.85, "Cd–O": 2.27}, "neighbours": {"Cd": "6 O (2 at 2.27, 2 at 2.40 and 2 at 2.46 Å)", "Ga": "5 O at 1.85 to 2.09 Å [GaO₅ trigonal bipyramid]", "Si": "4 O (2 at 1.62 and 2 at 1.65 Å) [SiO₄ tetrahedron, angles 103 to 124°]", "O1": "1 Si at 1.62 Å, 1 Ga at 1.87 Å (Si–O–Ga 139°) and 1 Cd at 2.40 Å", "O2": "3 Ga (1 at 1.85, 1 at 1.86 and 1 at 2.09 Å, the nearest two 128° apart)", "O3": "1 Si at 1.65 Å, 1 Ga at 1.96 Å (Si–O–Ga 131°) and 2 Cd at 2.27 and 2.46 Å"}, "shortest_distances_of_other_pairs_Å": {"Ga–Ga": 2.89, "Cd–Si": 2.96, "Ga–Si": 3.28, "Cd–Ga": 3.55, "Cd–Cd": 3.64}, "lowest_mixture_of_other_formulas": [{"formula": "Cd3Ga2Si3O12", "space_group": "Ia-3d", "share_of_atoms": 0.667, "formation_energy_eV_per_atom": -2.303, "structure_is_by_analogy": true}, {"formula": "Ga2O3", "space_group": "C2/m", "share_of_atoms": 0.333, "formation_energy_eV_per_atom": -2.087, "structure_is_from": "the Materials Project"}], "energy_above_that_mixture_meV_per_atom": 77}, "notes_on_the_results": {"notes": ["Through its 6 O, Cd shares edges with 2 Cd and 3 Si, and corners with 6 Ga. Through its 5 O, Ga shares edges with 2 Ga, and corners with 3 Cd, 2 Ga (Ga–O–Ga 128°) and 2 Si. Through its 4 O, Si shares edges with 3 Cd, and corners with 4 Ga.", "The formation energy is relative to hcp Cd, α-Ga, diamond Si and O₂ molecules.", "No moments survive from a start with parallel spins.", "The band gap is indirect, from the zone-boundary point k = (0, 1, 0) to Γ. The least direct gap lies at Γ. Here k is in the reciprocal axes of the conventional cell."]}, "run_times": {"relaxation_and_ground_state": ["The learned potential PET-MAD, first guess at the structure, which DFT may not use (20 atoms): 15 s on 4 vCPUs (AMD EPYC).", "r²SCAN single point (20 atoms, 36 k-points, spin-polarised): 44 s on 4 vCPUs (Intel Xeon).", "r²SCAN single point (20 atoms, 175 k-points): 17 s on 16 vCPUs (Intel Xeon).", "r²SCAN relaxation (20 atoms, 36 k-points, 4 steps): 7 s on 16 vCPUs (Intel Xeon).", "r²SCAN single point with band energies (20 atoms, 36 k-points, bands at 93 k-points): 16 s on 16 vCPUs (Intel Xeon).", "r²SCAN single point with band energies (20 atoms, 36 k-points, bands at 10 k-points): 21 s on 4 vCPUs (Intel Xeon).", "Together these used 16 vCPU-minutes."]}}